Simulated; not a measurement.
{"formula": "Fe2CoSi", "space_group": "Pmmm", "property": "magnetic ground state among collinear orders", "method": {"name": "r²SCAN", "program": "dft", "known_error": "On metals of V to Ni other than oxides and halides in our tests, it told rightly whether a magnet has a net moment or is an antiferromagnet in 82 of 96, made strong magnets' net moments 14% too large on average, and gave moments to 13 of 22 that have no magnetic order. Its competing phases and elements may have used any of our builds. Put on one zero, their energies agreed within 0.13 meV per atom in nine of ten, but about one magnetic run in fifty ended in another state."}, "notes": ["The moments are spins alone, and a site's is that within a sphere whose radius is about 0.4 of its atom's shortest bond.", "A label such as Fe1 counts that element's sites, in the structure's order.", "Moments that are too large can reverse the polarisation's sign, as they do in iron.", "r²SCAN puts the magnetic metals Cr, Fe and Co too low in energy beside many of their compounds, so one that has been made can seem unstable, most of all where that element is among its competing phases.", "In our tests r²SCAN made most magnetic metals' net moments too large, a few by over half. A weak moment can be several times too large, and even a large one may not be real."], "caution": "Some of these results are doubtful; see the notes after them.", "values": {"magnetic_order": "ferromagnetic", "kind_of_order_is_decided_in_this_method": true, "net_moment_μB_per_formula_unit": 5.71, "magnetisation_T": 1.52, "site_moments_μB": {"Fe1": 2.85, "Fe2": 2.03, "Co": 1.25, "Si": -0.1}, "spin_polarisation_at_fermi_level_percent": -17, "list_of_orders": [{"order": "parallel spins", "energy_meV_per_magnetic_atom": 0}, {"order": "spins opposed in half of the Fe1–Fe2 pairs at 2.42 Å, none of the Co–Fe1 pairs at 2.43 Å and half of the Co–Fe2 pairs at 2.78 Å", "energy_meV_per_magnetic_atom": 88}, {"order": "spins opposed in none of the Fe1–Fe2 pairs at 2.42 Å, half of the Co–Fe1 pairs at 2.43 Å and half of the Co–Fe2 pairs at 2.78 Å (1.0 μB on Co)", "energy_meV_per_magnetic_atom": 90}, {"order": "spins opposed in all of the Fe1–Fe2 pairs at 2.42 Å, none of the Co–Fe1 pairs at 2.43 Å and all of the Co–Fe2 pairs at 2.78 Å", "energy_meV_per_magnetic_atom": 260}]}, "measured": ["Measured on Fe2CoSi (F-43m): saturation moment per atom 1.22 μB (polycrystal, 5 K, SQUID magnetometry at 5 T).", "Measured on Fe2CoSi (inverse Heusler Xa (Hg2CuTi type), F-43m): saturation moment per atom 1.248 μB."], "structure": {"cell": {"a": 2.839, "b": 3.918, "c": 3.946}, "sites": [["Fe", "1a", 0, 0, 0], ["Fe", "1f", 0.5, 0.5, 0], ["Co", "1d", 0.5, 0, 0.5], ["Si", "1g", 0, 0.5, 0.5]], "relaxed_in": "r²SCAN", "starting_structure": "a calculated one from the Alexandria database"}, "ground_state": {"method": "r²SCAN", "program": "dft", "energy_above_hull_meV_per_atom": 76}, "notes_on_the_results": {"notes": ["By their coarse meshes of k-points, the list's energies can be several meV off.", "The polarisation is averaged over about 0.1 eV, and is negative since it favours the minority spin.", "Another structure of this formula, one from the Materials Project in space group F-43m, lies 63 meV per atom below the crystal.", "This is the lowest state found from 19 collinear starts. The list's distances and energies, per Fe or Co atom, are from rougher runs with fewer k-points, on the structure relaxed from parallel spins. With the two compared states relaxed and with the full k-points, the best other state lies 69 meV per Fe or Co atom higher. The list leaves out further states, from +167 up."]}}